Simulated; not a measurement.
{"step": "Ti(CH3NCH2)(N(CH3)2)3* → Ti(N(CH3)2)3* + CH3NCH2*", "face": "γ-TiAl(110)", "about": "Part of a network of reactions for the thermal atomic layer deposition of TiAl on itself. The slab was cut from the crystal at rev-vdW-DF2's lattice (a = 2.808, c = 4.064 Å), and is 8.4 Å thick, with its lowest 57% of atoms held and Al outermost. Its indices are those of the usual four-atom cell, whose a is √2 times that one. In rev-vdW-DF2 it had the lowest surface energy, by only 1 to 3%, of 8 endings of 5 low-index faces that aren't polar, each in its smallest cell, at chemical potentials midway between those of the film's equilibria with its two neighbouring solids. In rev-vdW-DF2's tests of this slab with Cl, CO and an adatom, a finer k-mesh than the energies' moved an energy of adsorption by up to 0.02 eV (1.3%), a wider cell (where the site was the same) by 0.02 eV (1.4%), and more held layers by 0.09 eV (6.0%), where the percentages are of those energies' mean size. The film is taken to be this form of the crystal, though it may grow in another, or be amorphous. The clean slab has no moment in rev-vdW-DF2, but r²SCAN+rVV10 has a magnetic state that is 5 meV an atom lower, which isn't used.", "method": "Plane-wave PAW DFT in our DFT code. rev-vdW-DF2 made the structures and vibrations, from starts that learned potentials proposed, and r²SCAN+rVV10, optB88-vdW and RPBE are single points on those structures. optB88-vdW is close kin to rev-vdW-DF2, so their agreement shows little, and RPBE has no dispersion, so it binds large fragments too weakly. A star marks what is adsorbed. Each fragment is alone in its cell on a clean face, where a film that grows is crowded and rough. Energies are electronic, with no zero-point energy unless they say so. The slab is Al64Ti48, with its lowest 64 atoms held, in a cell of 1.83 nm² by 27.5 Å, with a dipole correction. Its k-mesh is 2×2 shifted for structures and 2×2 shifted for energies, which are extrapolated from a Gaussian smearing of 0.2 eV. Each energy had a search for lower electronic states. rev-vdW-DF2's also tested for a magnet, and the other methods have spin only where it found one. Wavenumbers are with the slab held still, so by the reduced mass the stretch of a bond to one of its atoms is too low, by up to about half where that atom is much the lighter. Reactants and products are each at their lowest found, and apart, from runs that aren't among those timed here. Atoms count as bonded within 1.22 times the sum of their covalent radii plus 0.1 Å, and hollows of different stacking aren't told apart.", "search": "The learned potential PET-MAD began 18 scans and 40 guesses with the bonds half made, and refined the lowest, which it also tried at 24 other places. Another learned potential climbed from 32 copies of the lowest tops. DFT tried 2 of the lowest paths, and a lower one may exist. Moves between sites and conformers are taken to be faster than the step. One calculator jumped between all these structures, which is the likely cause of any warning on its trajectory's energy.", "known_errors": ["Against 15 barriers of small molecules on Ru, Rh, Ir and NiAl, derived from measurements (three are those of functionals that match molecular beams, one of them RPBE), the mean absolute error was 0.41 eV (46% of the mean size) in rev-vdW-DF2, 0.50 (55%) in r²SCAN+rVV10, 0.35 (39%) in optB88-vdW and 0.16 (18%) in RPBE. On average rev-vdW-DF2 put the 7 from the gas 0.56 eV (77%) too low, the 5 splittings on the surface 0.29 eV (31%) too low and the 3 recombinations 0.28 eV (22%) too high. In rev-vdW-DF2, 29 differences between them of over 0.2 eV (0.87 on average) were 58% off, and 86% had the right sign. So rev-vdW-DF2 missed our pass mark (0.2 eV and 25%, with differences under 50% off and 85% right in sign). RPBE met it. Trends between faces are barely tested. No measured case had a halogen, a precursor or a large ligand, or was on Mo or a silicide.", "In all 26 whole reactions that were checked against tabulated enthalpies (of metal halides, carbonyls and RuO₄), all four methods put the way from the gaseous precursor to the film too far uphill, by a mean 1.6 to 1.9 eV a molecule (47% to 57% of the mean size). Their spread doesn't show this error, and how it's shared among the steps is unknown.", "A random 162 steps were searched again on PET-MAD alone, about three times as hard and from another seed. In rev-vdW-DF2 its top was over 0.1 eV lower (about 14% of a typical barrier) in 24, and that much higher in 11. Only 10 of the lower ones were converged saddles that lead to the products, and those were at most 0.5 eV lower.", "As a test of the program alone, VASP made r²SCAN+rVV10 single points on the same structures for 1099 steps of smaller fragments without spin. Its barriers differed from our DFT code's by a mean 0.004 eV (0.6% of their mean size), and by at most 0.03."], "outcome": "The top is a saddle that was converged on DFT's forces, with a negative curvature along its mode. DFT relaxations from its two sides gave the structures before and after it. Those could stop at 0.05 eV/Å, so either may be a shelf and no true minimum.", "reaction_energy_eV": {"rev-vdW-DF2": -0.84, "r²SCAN+rVV10": -0.83, "optB88-vdW": -0.79, "RPBE": -1.05, "range": "0.26 eV, 30% of their mean size (0.05 eV without RPBE)", "signs": "agree"}, "in_rev-vdW-DF2": {"apart": {"Ti(CH3NCH2)(N(CH3)2)3*": "Ti to 4 Al and 1 Ti; C to 2 Al and 1 Ti; H to 1 Ti; N to 1 Al (×3)", "Ti(N(CH3)2)3*": "Ti to 4 Al and 1 Ti; N to 1 Al (×2)", "CH3NCH2*": "C to 1 Al and 2 Ti; H to 1 Ti; N to 1 Al and 1 Ti"}, "along_the_path": {"before": {"eV_against_the_top_on_the_structures_mesh": -0.63, "parting_Ti1–N5_Å": 2.18, "bonded": "Ti to 4 Al and 1 Ti; C to 2 Al and 1 Ti; H to 1 Ti; N to 1 Al (×3)"}, "top": {"eV_against_the_top_on_the_structures_mesh": 0.0, "parting_Ti1–N5_Å": 3.63, "bonded": "Ti to 3 Al and 1 Ti; C to 1 Al and 1 Ti; H to 1 Ti; N to 1 Al (×3)"}, "after": {"eV_against_the_top_on_the_structures_mesh": -0.27, "parting_Ti1–N5_Å": 4.34, "bonded": "Ti to 3 Al and 1 Ti; C to 1 Al and 1 Ti; H to 1 Ti; N to 2 Al; N to 1 Al (×2)"}}, "at_the_top": {"bonds_to_the_slab_Å": {"Ti1–Al(s)": [2.71, 2.94, 2.99], "Ti1–Ti(s)": [3.07], "C2–Al(s)": [2.04], "C2–Ti(s)": [2.57], "H4–Ti(s)": [2.06], "N5–Al(s)": [1.89], "N23–Al(s)": [1.99], "N32–Al(s)": [1.99]}, "own_bonds_Å": {"C2–H4": 1.14, "C2–N5": 1.44, "N5–C6": 1.46, "Ti1–C10": 2.56, "Ti1–N14": 1.91, "C10–N14": 1.46, "N14–C15": 1.44, "Ti1–N23": 2.23, "C19–N23": 1.47, "N23–C24": 1.48, "Ti1–N32": 2.22, "C28–N32": 1.47, "N32–C33": 1.48}, "bader_charge_e": -2.04, "bader_charges_e": {"Ti1": 1.43, "C2": -0.38, "N5": -1.35, "C6": 0.34, "C10": 0.3, "N14": -1.08, "C15": 0.35, "C19": 0.31, "N23": -1.35, "C24": 0.29, "C28": 0.29, "N32": -1.34, "C33": 0.29}, "work_function_eV": {"clean": 4.27, "with_it": 3.43}, "d_band_centre_of_the_bonded_atoms_when_clean_eV": 1.13, "moment_of_the_cell_μB": 0.34, "largest_move_of_a_slab_atom_Å": 0.24, "wavenumbers_cm-1": "57i 60 76 85 92 99 107 115 125 150 158 167 181 184 194 208 218 227 234 251 262 267 273 284 287 298 309 317 328 340 357 412 417 458 477 496 526 540 623 880 887 894 901 1015 1018 1020 1033 1039 1068 1071 1082 1093 1096 1100 1119 1123 1124 1137 1154 1193 1195 1196 1223 1371 1375 1376 1382 1385 1399 1403 1406 1407 1411 1413 1418 1425 1428 1433 1436 1438 1443 1445 1452 1453 1474 2424 2828 2848 2855 2861 2863 2870 2883 2886 2888 2899 2911 2915 2917 2929 2929 2944 2950 2992 2999 3011 3017 3061", "structure_Å": "Ti1 0.00 0.00 1.76; C2 -3.91 1.27 1.21; H3 -4.35 1.93 1.97; H4 -2.96 1.84 0.91; N5 -3.63 -0.06 1.67; C6 -4.42 -0.48 2.82; H7 -4.34 -1.57 2.97; H8 -5.49 -0.25 2.67; H9 -4.10 0.03 3.74; C10 0.70 0.01 4.22; H11 0.86 0.92 4.83; H12 -0.39 -0.06 4.03; H13 0.95 -0.87 4.85; N14 1.47 0.03 2.98; C15 2.88 0.08 3.24; H16 3.14 0.92 3.92; H17 3.24 -0.86 3.72; H18 3.44 0.22 2.30; C19 -1.63 -2.54 2.94; H20 -1.72 -3.64 3.00; H21 -1.59 -2.15 3.98; H22 -2.54 -2.16 2.47; N23 -0.44 -2.15 2.17; C24 0.71 -2.87 2.75; H25 0.80 -2.67 3.84; H26 0.58 -3.96 2.64; H27 1.65 -2.57 2.26; C28 -1.59 2.29 3.09; H29 -2.11 3.25 2.92; H30 -1.26 2.27 4.14; H31 -2.31 1.48 2.94; N32 -0.43 2.13 2.19; C33 0.67 2.96 2.72; H34 1.55 2.90 2.07; H35 0.95 2.65 3.74; H36 0.36 4.03 2.77; Ti(s) -0.63 0.07 -1.24; Al(s) -0.65 -2.41 0.21; Al(s) -0.57 2.51 0.23; Al(s) 1.78 0.93 -0.06; Ti(s) -2.96 1.74 -1.14; Al(s) -5.44 0.91 -0.08; Al(s) -2.94 -0.93 0.13"}}, "notes": ["Whatever has over nine atoms other than H is in a wider cell than the rest. Each energy is taken against its own cell's clean slab."], "doubts": ["Some of these results are doubtful; see the notes after them."], "notes_on_the_results": {"doubts": ["The top has a moment, but r²SCAN+rVV10 would make the whole slab a magnet. So that method ran without spin, and its energy includes rev-vdW-DF2's change with spin, of -0.00 eV.", "The top has a moment in RPBE that differs from rev-vdW-DF2's by over 2 μB, so that energy may include the slab's own magnetism."]}, "run_times": ["a search for a fragment's poses with the learned potential PET-MAD (148 atoms): 652 s on 16 vCPUs (AMD EPYC).", "a search for a step's saddles with the learned potential PET-MAD (148 atoms): 1,689 s on 16 vCPUs (AMD EPYC).", "rev-vdW-DF2 search for a saddle and its ends in our DFT code, with the learned potential PET-MAD choosing the steps (148 atoms): 1,704 s on 16 vCPUs (AMD EPYC).", "rev-vdW-DF2 relaxation of a slab in our DFT code (112 atoms): 58 s on 16 vCPUs (AMD EPYC).", "rev-vdW-DF2 single point on a slab in our DFT code, with a search for lower electronic states, 4 runs (112 to 148 atoms): 32 to 887 s each on 16 vCPUs (AMD EPYC).", "r²SCAN+rVV10 single point on a slab in our DFT code, with a search for lower electronic states, 2 runs (112 to 148 atoms): 96 to 141 s each on 16 vCPUs (AMD EPYC).", "optB88-vdW single point on a slab in our DFT code, with a search for lower electronic states, 2 runs (112 to 148 atoms): 53 to 994 s each on 16 vCPUs (AMD EPYC).", "RPBE single point on a slab in our DFT code, with a search for lower electronic states, 2 runs (112 to 148 atoms): 35 to 798 s each on 16 vCPUs (AMD EPYC).", "searches for saddles and their ends with a learned potential, and not DFT (148 atoms): 21 s on one shared H100.", "rev-vdW-DF2 force constants of an adsorbate by finite differences in our DFT code, 6 runs (148 atoms): 851 to 1,079 s each on 16 vCPUs (AMD EPYC)."]}